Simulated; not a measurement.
{"formula": "Hf2SbSe2", "space_group": "R-3m", "property": "one free layer's structure and bands, and the energy to peel it off the crystal", "method": {"name": "r²SCAN+rVV10", "program": "dft", "known_error": "In our tests its exfoliation energies lay within the wide scatter of measurements for three crystals and 35% under the one measurement for a fourth, and of gapless layers only graphene has been compared, whose work function it put 0.3 eV too low."}, "notes": ["The layer's values leave out spin–orbit coupling.", "The shortest contact between the crystal's layers is Se–Se.", "The layer was relaxed with about 14 Å of vacuum between its images, keeping its symmetry, and wasn't tested for distortions or unstable vibrations. Its cell is converged to about 0.3% by its stress, with any steps made between relaxations in fixed cells.", "The space group and the ground state are the bulk crystal's, as are the sizes of the errors in the later notes, though their warnings about the method hold for the layer too."], "structure": {"free_layer": {"layer_group_in_its_standard_setting": "p-3m1", "cell": {"a": 3.869, "b": 3.869, "gamma": 120.0}, "columns": ["element", "x", "y", "height_Å"], "atoms": [["Hf", 0.6667, 0.3333, -1.821], ["Hf", 0.3333, 0.6667, 1.821], ["Sb", 0.0, 0.0, 0.0], ["Se", 0.3333, 0.6667, -3.284], ["Se", 0.6667, 0.3333, 3.284]], "relaxed_in": "r²SCAN+rVV10"}, "bulk_crystal": {"cell": {"a": 3.869, "c": 28.842}, "sites": [["Hf", "6c", 0, 0, 0.3964], ["Sb", "3a", 0, 0, 0], ["Se", "6c", 0, 0, 0.2195]], "relaxed_in": "r²SCAN+rVV10", "starting_structure": "a guess, made by putting other elements into a known structure and scaling its cell"}}, "values": {"exfoliation_energy_meV_per_Å2": 20.6, "exfoliation_energy_meV_per_atom": 53, "layer_band_gap_eV": 0.0, "layer_states_at_fermi_level_per_eV_per_atom": 0.4, "layer_work_function_eV": 4.58, "layer_magnetic_order": "none", "layer_thickness_between_outermost_nuclei_Å": 6.57, "layer_strain_when_freed_percent": 0.0, "layer_spacing_in_the_crystal_Å": 9.61, "shortest_contact_between_layers_Å": 3.78}, "ground_state": {"method": "r²SCAN+rVV10", "program": "dft", "energy_above_hull_meV_per_atom": 131, "magnetic_order": "none"}, "run_times": {"this_property": ["r²SCAN+rVV10 single point, 7 runs (5 atoms): from 9 s (196 k-points, cell with vacuum) to 39 s (1,372 k-points) on 4 vCPUs (AMD EPYC), summing to 2.4 min.", "r²SCAN+rVV10 single point (5 atoms, 1,372 k-points): 22 s on 16 vCPUs (AMD EPYC).", "r²SCAN+rVV10 relaxation in a fixed cell, 2 runs (5 atoms, 196 k-points, cell with vacuum): 7 s (3 steps) and 7 s (4 steps) on 16 vCPUs (AMD EPYC).", "r²SCAN+rVV10 single point with band energies (5 atoms, 196 k-points, bands at 115 k-points, cell with vacuum): 7 s on 16 vCPUs (AMD EPYC).", "Together these used 21 vCPU-minutes."]}}